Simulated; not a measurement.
{"formula": "Ba10MgMn6O24F2", "space_group": "P1", "property": "band gap", "method": {"name": "HSE06, without phonons or spin–orbit coupling", "program": "dft", "known_error": "In our tests on 44 magnetic insulators of 3d metals, HSE06 missed the measured gap, mostly an edge of absorption, by 0.7 eV on average, and was usually too wide."}, "notes": ["Excitations within a partly filled d shell can absorb light far below this gap.", "Coordinates of k are in the reciprocal axes of the conventional cell.", "The remaining notes are on the crystal's structure and ground state.", "r²SCAN+U can choose the wrong magnetic order, or give one to a crystal that really has none."], "caution": "The crystal's structure or ground state is in some doubt; see the notes after the results.", "structure": {"cell": {"a": 8.08, "b": 10.256, "c": 10.353, "alpha": 119.39, "beta": 89.52, "gamma": 92.46}, "sites": [["Ba", "1a", 0, 0, 0], ["Ba", "1a", -0.0071, 0.7168, 0.5018], ["Ba", "1a", 0.221, 0.3287, 0.4366], ["Ba", "1a", 0.2506, 0.6614, 0.0786], ["Ba", "1a", 0.4731, 0.2427, 0.9897], ["Ba", "1a", 0.5045, 0.7487, 0.7661], ["Ba", "1a", 0.5496, 0.9598, 0.4832], ["Ba", "1a", 0.7067, 0.3347, 0.4176], ["Ba", "1a", 0.7589, 0.6631, 0.0957], ["Ba", "1a", 0.8794, 0.2386, 0.7757], ["Mg", "1a", 0.1915, 0.0689, 0.6159], ["Mn", "1a", -0.0118, 0.6177, 0.7835], ["Mn", "1a", 0.0237, 0.9576, 0.36], ["Mn", "1a", 0.4789, 0.5899, 0.3818], ["Mn", "1a", 0.4887, 0.3478, 0.7188], ["Mn", "1a", 0.4909, 0.0161, 0.1475], ["Mn", "1a", 0.9823, 0.3858, 0.1352], ["O", "1a", -0.0245, 0.5072, 0.5972], ["O", "1a", -0.0097, 0.5205, 0.8773], ["O", "1a", 0.0181, 0.8758, 0.1648], ["O", "1a", 0.0302, 0.5714, 0.2163], ["O", "1a", 0.0497, 0.1481, 0.5205], ["O", "1a", 0.1136, 0.2878, -0.002], ["O", "1a", 0.16, 0.7316, 0.8328], ["O", "1a", 0.1917, 0.8912, 0.4176], ["O", "1a", 0.3342, 0.0401, 0.054], ["O", "1a", 0.3283, 0.6663, 0.5076], ["O", "1a", 0.3809, 0.1818, 0.7152], ["O", "1a", 0.4551, 0.4601, 0.6354], ["O", "1a", 0.4513, 0.4011, 0.2903], ["O", "1a", 0.4567, 0.1043, 0.3325], ["O", "1a", 0.5175, 0.4608, 0.9081], ["O", "1a", 0.4911, 0.6595, 0.2642], ["O", "1a", 0.5121, 0.8292, 0.0775], ["O", "1a", 0.6643, 0.0938, 0.118], ["O", "1a", 0.6579, 0.6333, 0.483], ["O", "1a", 0.6599, 0.2532, 0.6175], ["O", "1a", 0.7923, 0.3633, 0.0569], ["O", "1a", 0.8262, 0.7322, 0.8427], ["O", "1a", 0.8424, 0.8766, 0.3889], ["O", "1a", 0.9823, 0.3197, 0.2564], ["F", "1a", 0.0593, 0.9968, 0.7236], ["F", "1a", 0.6493, 0.0101, 0.7573]], "relaxed_in": "r²SCAN+U (U = 1.7 eV on Mn)", "starting_structure": "a calculated one from the Materials Project"}, "values": {"band_gap_eV": 2.72, "gap_type": "direct", "valence_top_at": "zone-boundary point k = (0.5, 0, −0.5)", "conduction_bottom_at": "zone-boundary point k = (0.5, 0, −0.5)", "least_direct_gap_eV": 2.72, "sizes_of_the_largest_moments_within_atomic_spheres_μB": {"Mn": 2.37}}, "ground_state": {"method": "r²SCAN+U", "program": "dft", "energy_above_hull_meV_per_atom": 106, "band_gap_eV": 1.37, "magnetic_order": "ferromagnetic", "kind_of_order_is_decided_in_this_method": false}, "notes_on_the_results": {"notes": ["Both edges belong to the majority spin.", "The valence bands are as high at Γ, to within 0.01 eV.", "The remaining notes are on the crystal's structure and ground state.", "The magnetic order is undecided, since the lowest states are too close to rank with confidence."]}, "run_times": {"this_property": ["HSE06 single point with band energies (43 atoms, 12 k-points, bands at 5 k-points, spin-polarised): 4.0 min on 32 vCPUs (Intel Xeon)."]}}